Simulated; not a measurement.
{"series": "Added Cl atoms in amorphous In–Ga–Zn oxide (In:Ga:Zn = 2:3:1)", "what_changes": "the site", "about": "These values are gathered from the members' own records, and the series may have further members that aren't given here. A pair of members is compared in the methods that have both. The methods disagree on it if two put it in opposite orders, each by more than any stated margin, and it's otherwise too close to tell if one is within that margin. Signs are counted likewise. A percentage is null where the mean size is within the margin. Agreement between methods doesn't show that they're right.", "quantities": [{"quantity": "the formation energy at charge −1, in eV", "methods_and_checks": ["Plane-wave PAW DFT in our DFT code, in periodic amorphous cells of about 72 metal atoms that a learned potential quenched and r²SCAN relaxed. r²SCAN found the structures, and the hybrids are single points there. DD-PBE0 has 1/ε∞ of exact exchange, and HISS is a double range-separated hybrid. Each site is an O that was chosen at random, apart from its cell's others. \"HSE06, relaxed\" is no single point, but has each structure converged again in HSE06. At each charge DFT relaxed starting structures about the site. Where a first round of those gave a form of the wanted sort, with an even number of electrons, a learned potential proposed more. The lowest form of that sort was taken, which needn't be the lowest in the cell. Where hops were searched, it then settled, step by step, into any lower minimum that it reaches with its charge kept, either over less than 0.2 eV or, if that minimum is no hop away, by a way no higher than its lowest hop. The film wasn't annealed about it. Only the ion Cl⁻ was searched, between the film's atoms or in the place of an O that it pushes out. The first starts lay within about 3.5 Å of the chosen O, and were followed wherever they relaxed to. A formation energy has the Fermi level at the same method's conduction edge, counts Cl from ½Cl₂ at rest, and has Kumagai and Oba's correction for a charge's images. A site that has no such form, as one that traps nothing, has no value. At 30 sites of ten such defects in three compositions, r²SCAN's search was repeated with up to twice the starts and other random shakes. Of their 55 forms, 51 kept their energy within 0.05 eV. The other four differed by 0.3 to 0.5 eV (20 to 35% of r²SCAN's mean gap), two each way, so a search can miss a lower form. In cells four times as large, relaxed again in r²SCAN at the lower cutoff and with no new search, 55 formation energies moved by 0.13 eV, and 39 levels by 0.12 (root mean squares; both about 9% of that gap). Those of charged added O, of two holes and of two trapped electrons moved by up to 0.5. At the same structures, 16 r²SCAN levels differed in VASP by 0.04 eV, and 47 formation energies by 0.08 (root mean squares; 3 and 6% of that gap). No energy or level of this defect in an amorphous film was compared with a measurement, so those and their trends with composition are unchecked. In crystals, the enthalpies of making ZnCl₂, GaCl₃ and InCl₃ from their metals' oxides and Cl₂, with O₂ given off, were compared with measured ones, at 298 K and with r²SCAN's harmonic modes. HSE06's were 0.06 eV off for each Cl (a root mean square; 25% of these small enthalpies), within our bar of 0.2 eV, r²SCAN's 28%, DD-PBE0's 24% and HISS's 9%. HSE06's changes between metals were off by 12% of the measured changes, within our bar of 50%. None has dispersion, which would lower these open crystals, so errors may cancel there. HSE06's gap of amorphous InGaZnO₄ is 21% under measured ones, and DD-PBE0's and HISS's are 8 to 9% over."], "members": [{"member": "cell 1, site 82", "note": "Its own metals are In2.", "r²SCAN": -0.67, "HSE06": -0.42, "DD-PBE0": -0.88, "HSE06, relaxed": -0.47}, {"member": "cell 2, site 93", "note": "Its own metals are In2. A form of it settled lower while its hops were searched.", "r²SCAN": -0.77, "HSE06": -0.56, "DD-PBE0": -1.03, "HSE06, relaxed": -0.59}, {"member": "cell 3, site 127", "note": "Its own metals are In3. A form of it settled lower while its hops were searched.", "r²SCAN": -1.01, "HSE06": -0.85, "DD-PBE0": -1.36, "HSE06, relaxed": -0.88}, {"member": "cell 4, site 168", "note": "Its own metals are In3Ga.", "r²SCAN": -1.17, "HSE06": -0.95, "DD-PBE0": -1.43, "HSE06, relaxed": -0.98}, {"member": "cell 5, site 104", "note": "Its own metals are GaZn2.", "r²SCAN": 0.1, "HSE06": 0.27, "DD-PBE0": -0.19, "HSE06, relaxed": 0.24}, {"member": "cell 6, site 72", "note": "Its own metals are InZn. A form of it settled lower while its hops were searched.", "r²SCAN": -1.85, "HSE06": -1.91, "DD-PBE0": -2.43, "HSE06, relaxed": -1.96}, {"member": "cell 7, site 124", "note": "Its own metals are InGa.", "r²SCAN": -0.93, "HSE06": -0.89, "DD-PBE0": -1.42, "HSE06, relaxed": -0.93}, {"member": "cell 8, site 137", "note": "Its own metals are In2Ga.", "r²SCAN": -0.38, "HSE06": -0.18, "DD-PBE0": -0.65, "HSE06, relaxed": -0.2}], "agreement": {"margin": 0.05, "all methods": {"on_each_member's_sign": {"agree": 7, "disagree": 1}, "on_each_pair's_order": {"agree": 25, "disagree": 3}}, "HSE06 against r²SCAN": {"on_each_member's_sign": {"agree": 8, "disagree": 0}, "on_each_pair's_order": {"agree": 27, "disagree": 0, "too_close_to_tell": 1}, "mean_difference": 0.149, "mean_absolute_difference_as_percent_of_the_mean_size": 19.0, "mean_absolute_difference_in_changes_between_members_as_percent_of_their_mean_size": 17.3}, "DD-PBE0 against r²SCAN": {"on_each_member's_sign": {"agree": 7, "disagree": 1}, "on_each_pair's_order": {"agree": 26, "disagree": 1, "too_close_to_tell": 1}, "mean_difference": -0.339, "mean_absolute_difference_as_percent_of_the_mean_size": 39.4, "mean_absolute_difference_in_changes_between_members_as_percent_of_their_mean_size": 21.5}, "HSE06, relaxed against r²SCAN": {"on_each_member's_sign": {"agree": 8, "disagree": 0}, "on_each_pair's_order": {"agree": 26, "disagree": 0, "too_close_to_tell": 2}, "mean_difference": 0.114, "mean_absolute_difference_as_percent_of_the_mean_size": 16.4, "mean_absolute_difference_in_changes_between_members_as_percent_of_their_mean_size": 17.6}}}, {"quantity": "the barrier of the lowest hop found at charge −1 (Cl moves to another place), in eV"}]}